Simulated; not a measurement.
{"formula": "MgAs2S4", "space_group": "C2/m", "property": "refractive index and optical absorption", "method": {"name": "r²SCAN+rVV10 by independent particles, moved to HSE06's gap, without excitons, local fields, phonons or spin–orbit coupling", "program": "dft", "known_error": "In our tests on 54 crystals with direct gaps over 1.2 eV, it missed the refractive index measured below the gap by 3% on average, while Abbe numbers were about a quarter too high, and absorption near the edge was often only half the measured."}, "notes": ["Local fields would lower the index and the absorption most for light polarised perpendicular to its chains.", "The onsets share the error of HSE06's gap. In our tests on 150 semiconductors to which it gave 1 to 4 eV, HSE06 missed the measured gap by 0.3 eV on average, and was up to about 1 eV too narrow in ionic ones."], "caution": "Some of these results are doubtful; see the notes after them.", "structure": {"cell": {"a": 15.649, "b": 3.544, "c": 5.628, "beta": 103.86}, "sites": [["Mg", "2a", 0, 0, 0], ["As", "4i", 0.3111, 0, 0.8886], ["S", "4i", 0.1486, 0, 0.341], ["S", "4i", 0.4248, 0, 0.2056]], "relaxed_in": "r²SCAN+rVV10", "starting_structure": "a calculated one from the Alexandria database"}, "values": {"refractive_index_at_long_wavelengths": 2.9, "electronic_permittivity": 8.39, "refractive_index_at_589_nm": 3.06, "refractive_index_at_589_nm_by_polarisation": {"at 5° from a": 2.62, "nearly perpendicular to the ab plane": 2.89, "along b": 3.6}, "birefringence_at_long_wavelengths": 0.513, "birefringence_at_589_nm": 0.977, "abbe_number": null, "onset_of_direct_absorption_at_1_per_μm_eV": 1.11, "onset_above_band_gap_eV": 0.05, "onset_of_direct_absorption_at_10_per_μm_eV": 2.49, "direct_absorption_at_589_nm_per_μm": 4.5, "efficiency_of_an_ideal_solar_cell_0.5_μm_thick_by_direct_absorption_percent": 29.9}, "ground_state": {"method": "r²SCAN+rVV10", "program": "dft", "energy_above_hull_meV_per_atom": 53, "magnetic_order": "none"}, "notes_on_the_results": {"notes": ["Every transition is moved up by 0.40 eV, which makes the least direct gap 1.08 eV, as in HSE06. That is also its band gap, to within 0.02 eV.", "The transition across r²SCAN+rVV10's least direct gap, at Γ, is weak: its Kane energy 2|p|²/m is 0.57 eV, as a mean over polarisations. The first transition at that point whose mean Kane energy is 1 eV or more lies 2.08 eV higher.", "Some polarisation reaches 1 per μm at 1.08 eV, and at 1.87 eV all of them do, a spread of 0.79 eV. The first polarisation lies at 19° from c and the last at 48° from a, 75° apart.", "Up to 8 eV, the mean ε₂, smoothed, has peaks of 2.0 at 1.7 eV, 8.8 at 3.2 eV, 8.9 at 5.5 eV and 7.9 at 6.6 eV.", "Light of 589 nm lies above the direct gap, so the index there is the real part of a complex one, which we haven't tested and which can change fast with the wavelength. The mean index rises by 0.5361 from 656 to 486 nm, for an Abbe number of 3.9, which doesn't count, since the crystal absorbs at or near those wavelengths.", "Sunlight (AM1.5G) offers 45.0 mA/cm² above the band gap of 1.07 eV, of which a film 500 nm thick on a mirror, with no reflection at its front, absorbs 41.9. With only the radiative loss of a perfect absorber with that gap, a film's efficiency would be 29.9%.", "The remaining notes are on the crystal's structure and ground state.", "At its size, the gap in r²SCAN+rVV10 is typically 20 to 40% too narrow, by our tests, and can be under half the real one."]}, "run_times": {"this_property": ["HSE06 single point with band energies (7 atoms, 135 k-points, bands at 6 k-points): 23 s on 16 vCPUs (AMD EPYC).", "r²SCAN+rVV10 single point with independent-particle optics, 2 runs (7 atoms, 225 k-points): 17 s (1 k-point for the optics, 11 empty bands) and 9.0 min (30 empty bands) on 4 vCPUs (AMD EPYC).", "Together these used 43 vCPU-minutes."]}}